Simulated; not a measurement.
{"formula": "CaPbF6", "space_group": "Fm-3m", "property": "relaxed structure and formation energy", "method": {"name": "r²SCAN", "program": "dft", "known_error": "On oxides and halides in our tests, it missed measured formation enthalpies by 0.07 eV per atom and volumes by 1% on average. Its competing phases and elements may have used any of our builds. Put on one zero, their energies agreed within 0.13 meV per atom in nine of ten, but about one magnetic run in fifty ended in another state."}, "notes": ["The values with spin–orbit coupling rest on a further run, with no atom moved. All the others leave it out. In our tests on four compounds of Pb, formation energies lay 0.12 eV per atom below measured enthalpies on average without the coupling, and 0.03 below with it.", "The hull is built from a list of measured and predicted phases of these elements, in the same method. Most of those were relaxed by a learned potential and then loosely by DFT, which in a few left the potential's cell as it was.", "Without spin–orbit coupling, which lowers free atoms of Tl, Pb, Bi and Po, the cohesive energy is too high.", "The formation energy is relative to fcc Ca, fcc Pb and F₂ molecules.", "The gap of a halide in r²SCAN is typically 25 to 35% too narrow, by our tests."], "caution": "Some of these results are doubtful; see the notes after them.", "values": {"formation_energy_eV_per_atom": -2.901, "energy_above_hull_meV_per_atom": 8, "cohesive_energy_eV_per_atom": 4.17, "band_gap_eV": 4.52, "gap_is_direct": true, "least_direct_gap_eV": 4.52, "density_g_per_cm3": 3.74, "volume_Å3_per_atom": 20.03, "magnetic_order": "none", "formation_energy_with_spin_orbit_eV_per_atom": -2.863, "band_gap_with_spin_orbit_eV": 4.54, "least_direct_gap_with_spin_orbit_eV": 4.54, "dimensions_of_bonding": 3, "is_polar": false, "nearest_neighbours_Å": {"Pb–F": 2.07, "Ca–F": 2.24}, "neighbours": {"Ca": "6 F at 2.24 Å [CaF₆ octahedron]", "Pb": "6 F at 2.07 Å [PbF₆ octahedron]", "F": "1 Pb at 2.07 Å and 1 Ca at 2.24 Å"}, "lowest_mixture_of_other_formulas": [{"formula": "Ca5Pb3F22", "space_group": "P2_12_12", "share_of_atoms": 0.75, "formation_energy_eV_per_atom": -3.192, "structure_is_by_analogy": true}, {"formula": "PbF4", "space_group": "I4_1/amd", "share_of_atoms": 0.25, "formation_energy_eV_per_atom": -2.059, "structure_is_from": "OQMD"}], "energy_above_that_mixture_meV_per_atom": 8}, "structure": {"cell": {"a": 8.622}, "sites": [["Ca", "4a", 0, 0, 0], ["Pb", "4b", 0.5, 0.5, 0.5], ["F", "24e", 0.2603, 0, 0]], "relaxed_in": "r²SCAN", "before_relaxation": {"source": "a calculated one from the Materials Project", "space_group": "Fm-3m", "cell": {"a": 8.634}, "sites": [["Ca", "4a", 0, 0, 0], ["Pb", "4b", 0.5, 0.5, 0.5], ["F", "24e", 0.2601, 0, 0]]}}, "measured": ["Measured at an unlisted temperature: a = 8.476 Å (Hoppe and Blinne, Zeitschrift für anorganische und allgemeine Chemie 293, 251, 1958; COD 1537423). The relaxed volume is 5.3% larger. Only the cell is compared, since that entry's coordinates are uncertain."], "notes_on_the_results": {"notes": ["A learned potential took the relaxation's first steps, and DFT finished it. Its relaxation looked for no distortion of lower symmetry, except any that an order of spins or orbitals brings. A separate calculation of its harmonic phonons, in the same method, gave an imaginary mode. That may mean that the crystal would distort at 0 K. These values are for the structure as given.", "Through its 6 F, Ca shares corners with 6 Pb. Through its 6 F, Pb shares corners with 6 Ca.", "The PbF₄ in the mixture lies 20 meV per atom below a measured form, which is in space group I4/mmm (COD 1528583).", "Another structure of this formula, one built by analogy with a form of CaSnF₆, in space group R-3, lies 4 meV per atom below the crystal, which counts as a tie, and its volume is about 8% smaller.", "The relaxed crystal is itself among the listed phases, one from the Materials Project, and the Materials Project or the COD lists a sample in its space group.", "No moments survive from a start with parallel spins.", "The band gap is direct, at Γ."]}, "run_times": {"relaxation_and_ground_state": ["r²SCAN single point, 3 runs (8 atoms): from 5 s (4×4×4 k-mesh) to 7 s (6×6×6 k-mesh) on 4 vCPUs (AMD EPYC), summing to 19 s.", "r²SCAN relaxation (8 atoms, 4×4×4 k-mesh, 5 steps): 10 s on 4 vCPUs (AMD EPYC).", "r²SCAN single point with band energies, 2 runs (8 atoms, 4×4×4 k-mesh): 5 s (bands at 2 k-points) and 7 s (bands at 32 k-points) on 4 vCPUs (AMD EPYC).", "r²SCAN+SOC single point with band energies (8 atoms, 4×4×4 k-mesh, bands at 7 k-points): 8 s on 4 vCPUs (AMD EPYC).", "Together these used 3.3 vCPU-minutes."]}}